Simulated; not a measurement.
{"formula": "Na4Mn3TaS8", "space_group": "R-3m", "property": "Bader charges", "method": {"name": "r²SCAN, with Bader's analysis of the density", "program": "our DFT code", "known_error": "In our tests on over 100 crystals, our DFT code's and VASP's mean charges of an element differed by 0.01 e in the median, and by about 0.3 e at most, in perchlorates, where our DFT code's match a calculation with all the electrons."}, "notes": ["Sites are numbered by element in the order of the structure's list, and are given only where an element's atoms differ by 0.05 e or more.", "A Bader charge is not an oxidation state: in a salt it's usually smaller, and in an alloy it also counts how the atoms share the space.", "Our own script averages the atoms' charges, and gives any maximum of the density on a bond between two like atoms of a non-metal or metalloid to those atoms.", "Electrons between the atoms, as in an electride, count as an atom's unless the density has a maximum there.", "The values leave out spin–orbit coupling.", "The remaining notes are on the crystal's structure and ground state.", "Without a U, r²SCAN can turn an insulating sulfide or selenide with moments into a metal, as r²SCAN did GaV₄S₈ in our tests, though most such metals had no gap in HSE06 either.", "r²SCAN can give a metal moments that are too large, or that the real one lacks, and can choose the wrong order."], "caution": "The crystal's structure or ground state is in some doubt; see the notes after the results.", "structure": {"cell": {"a": 7.385, "c": 19.463}, "sites": [["Na", "3a", 0, 0, 0], ["Na", "9e", 0.5, 0, 0], ["Mn", "9d", 0.5, 0, 0.5], ["Ta", "3b", 0, 0, 0.5], ["S", "6c", 0, 0, 0.2317], ["S", "18h", 0.1596, 0.8404, 0.5716]], "relaxed_in": "r²SCAN", "starting_structure": "a calculated one from the Alexandria database"}, "values": {"mean_charges_e": {"Na": 0.86, "Mn": 1.32, "Ta": 2.26, "S": -1.21}, "charges_of_unlike_sites_e": {"S1": -1.17, "S2": -1.22}, "mean_basin_volumes_Å3": {"Na": 9.0, "Mn": 11.0, "Ta": 12.1, "S": 28.2}}, "ground_state": {"method": "r²SCAN", "program": "our DFT code", "energy_above_hull_meV_per_atom": 29, "magnetic_order": "ferrimagnetic", "kind_of_order_is_decided_in_this_method": false}, "notes_on_the_results": {"notes": ["The remaining notes are on the crystal's structure and ground state.", "The magnetic order is undecided, since the lowest states are too close to rank with confidence."]}, "run_times": {"this_property": ["Our DFT code, r²SCAN single point with Bader charges (16 atoms, 784 k-points, spin-polarised): 3.8 min on 16 vCPUs (Intel Xeon)."]}}